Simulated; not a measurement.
{"step": "Ru(C6H6)(tmm)* → Ru(C6H6)* + tmm*", "covered_by": "tmm*, 5 in the cell, or 3.1 a nm²", "abbreviations": {"tmm": "trimethylenemethane, C4H6", "C6H6": "benzene, C6H6"}, "face": "Ru(0001)", "about": "Part of a network of reactions for the thermal atomic layer deposition of Ru on itself. The slab was cut from the crystal at rev-vdW-DF2's lattice (a = 2.711, c = 4.276 Å), and is 6.4 Å thick, with its lowest 50% of atoms held. In rev-vdW-DF2's tests of this slab with Cl, CO and an adatom, a finer k-mesh than the energies' moved an energy of adsorption by up to 0.01 eV (0.5%), a wider cell (where the site was the same) by 0.01 eV (0.6%), and more held layers by 0.07 eV (3.3%), where the percentages are of those energies' mean size.", "method": "Plane-wave PAW DFT in our DFT code. rev-vdW-DF2 made the structures and vibrations, from starts that learned potentials proposed, and r²SCAN+rVV10, optB88-vdW and RPBE are single points on those structures. optB88-vdW is close kin to rev-vdW-DF2, so their agreement shows little. RPBE has no dispersion, so it binds large fragments too weakly, to the slab and to each other. A star marks what is adsorbed. Energies are electronic, with no zero-point energy unless they say so. PET-MAD ran with D3 dispersion. The slab is Ru100, with its lowest 50 atoms held, in a cell of 1.59 nm² by 27.5 Å, with a dipole correction. Its k-mesh is 2×2 shifted for structures and 3×3 shifted for energies, which are extrapolated from a Gaussian smearing of 0.2 eV. Each energy had a search for lower electronic states. rev-vdW-DF2's also tested for a magnet, and the other methods have spin only where it found one. In a bond or a structure the slab's atoms are marked (s) and the layer's (l), and z is from the slab's highest atom under the layer alone. Atoms count as bonded within 1.22 times the sum of their covalent radii plus 0.1 Å, and hollows of different stacking aren't told apart. Wavenumbers are with the slab held still, so by the reduced mass the stretch of a bond to one of its atoms is too low, by up to about half where that atom is much the lighter. The layer is held still too, so the stretch of a heavy atom's bond to one of its light atoms can be several times too low. The layer's copies are spectators, and whatever the equation names is added to them. Every structure has that same count, which stay whole on the slab but are arranged anew, and its energy is taken against the layer alone, as its own search arranged it, which needn't be the lowest way. What is added can squeeze the spectators into the rest of a small cell, which can cost more than on a wide face at this coverage. Only a metal atom that is added, bare or in a complex, may bond to spectators, and not if one of its ligands is their like. Any other bond to one counts as another species, and so as another step. Whether such a layer would form, or last at a process's temperature, isn't tested here. Each reactant and product is at its lowest found, in a cell of its own with the whole layer. But Ru(C6H6)(tmm)* was sought by landing the free molecule, so a lower form may lie behind a barrier. A path may pass through such a form, and the values still count from the given one.", "the_layer_alone_in_rev-vdW-DF2": {"copies_by_their_bonds": {"C to 1 Ru (×4)": 3, "C to 1 Ru (×3)": 2}}, "search": "The learned potential PET-MAD began 64 scans, and refined the lowest. DFT tried 1 of its lowest paths, and a lower one may exist. Moves between sites, of the spectators too, are taken to be faster than the step.", "known_errors": ["Against 15 barriers of small molecules on Ru, Rh, Ir and NiAl, derived from measurements (three are those of functionals that match molecular beams, one of them RPBE), the mean absolute error was 0.41 eV (46% of the mean size) in rev-vdW-DF2, 0.50 (55%) in r²SCAN+rVV10, 0.35 (39%) in optB88-vdW and 0.16 (18%) in RPBE. On average rev-vdW-DF2 put the 7 from the gas 0.56 eV (77%) too low, the 5 splittings on the surface 0.29 eV (31%) too low and the 3 recombinations 0.28 eV (22%) too high. In rev-vdW-DF2, 29 differences between them of over 0.2 eV (0.87 on average) were 58% off, and 86% had the right sign. So rev-vdW-DF2 missed our pass mark (0.2 eV and 25%, with differences under 50% off and 85% right in sign). RPBE met it. Trends between faces are barely tested. No measured case had a halogen, a precursor or a large ligand, or was on Mo or a silicide.", "In all 26 whole reactions that were checked against tabulated enthalpies (of metal halides, carbonyls and RuO₄), all four methods put the way from the gaseous precursor to the film too far uphill, by a mean 1.6 to 1.9 eV a molecule (47% to 57% of the mean size). Their spread doesn't show this error, and how it's shared among the steps is unknown.", "That check is of clean faces. Among spectators only two values were checked, water's binding among O on Ru and CO's barrier to burning among O on Rh (with 0.44 of a layer, against the measured 0.5), and the mean absolute error was 0.18 eV (20% of the mean size) in rev-vdW-DF2, 0.33 (37%) in r²SCAN+rVV10, 0.18 (21%) in optB88-vdW and 0.27 (30%) in RPBE. These are too few for a pass.", "A lower arrangement may exist. A fragment that is no step's reactant has seldom had such a start.", "Of 161 random states and tops on covered faces, a search twice as long from another seed found one lower by over 0.1 eV for 29 (18%), by 1.12 eV at most, and only a higher one for 25. It found one for 1 of the 2 that had none.", "In 14 random cases with no spin in the narrower cells, VASP's r²SCAN+rVV10 gave the saddles' heights over their two ends within 0.008 eV of this program's on average (1.0% of their mean size), and 0.04 eV at worst."], "outcome": "On the lowest proposed path DFT couldn't converge this step's saddle, so the barrier is only an estimate, which may be too high or too low. The top is no stationary point: DFT relaxed it with its reacting coordinates held where PET-MAD's path was highest, and with springs on any other bond within the adsorbate that was about to part. Its distances from the slab were held too, as a first relaxation slid away from that point or was otherwise unsound. ", "in_rev-vdW-DF2": {"apart": {"Ru(C6H6)(tmm)*": "it lies clear of the slab"}, "at_the_top": {"bonds_to_the_slab_Å": {"C9–Ru(s)": [2.22, 2.26], "H10–Ru(s)": [1.81]}, "own_bonds_Å": {"C2–C5": 1.39, "C5–C6": 1.39, "C5–C9": 1.52, "C9–H10": 1.17, "C9–H11": 1.15, "Ru1–C14": 2.1, "C12–C14": 1.46, "Ru1–C16": 2.05, "C14–C16": 1.46, "Ru1–C18": 2.05, "C16–C18": 1.43, "Ru1–C20": 2.12, "C18–C20": 1.46, "C12–C22": 1.36, "C20–C22": 1.47}, "bader_charge_e": -0.27, "bader_charges_e": {"Ru1": 0.39, "C2": -0.08, "C5": 0.02, "C6": -0.1, "C9": -0.29, "C12": -0.03, "C14": -0.09, "C16": -0.09, "C18": -0.08, "C20": -0.1, "C22": -0.03}, "work_function_eV": {"the_layer_alone": 4.09, "with_it": 3.52}, "moment_of_the_cell_μB": 1.04, "to_the_nearest_spectators_Å": ["H8–H(l) 1.69", "H3–H(l) 1.72", "H15–H(l) 2.12"], "structure_Å": "Ru1 0.00 0.00 5.92; C2 -3.19 0.00 3.77; H3 -3.16 0.97 3.31; H4 -3.55 -0.06 4.80; C5 -2.61 -1.13 3.18; C6 -2.45 -2.26 3.97; H7 -2.85 -2.27 4.99; H8 -2.04 -3.20 3.60; C9 -2.09 -1.07 1.75; H10 -1.56 -2.11 1.73; H11 -1.20 -0.35 1.84; C12 2.56 1.04 5.38; H13 3.59 0.86 5.04; C14 1.42 0.68 4.53; H15 1.60 0.09 3.63; C16 0.21 1.49 4.54; H17 -0.45 1.58 3.67; C18 -0.12 2.05 5.81; H19 -1.03 2.62 5.99; C20 0.82 1.70 6.87; H21 0.52 1.97 7.90; C22 2.25 1.56 6.59; H23 3.00 1.84 7.33; Ru(s) -3.18 -0.22 0.01; Ru(s) -1.88 -2.45 -0.02; H(l) -0.87 -3.84 2.56; H(l) -4.27 1.94 2.42; H(l) 2.49 1.58 2.40"}}, "notes": ["Ru(C6H6)(tmm)* is bound differently on the clean face (C to 1 Ru (×3)), so the two faces' values are of unlike states.", "The clean face's top is no saddle.", "The two faces' tops are bound in unlike ways, so their difference includes a change of path.", "In RPBE the reactant lies above the free molecule at this structure, so barriers and rates from that state mean little there."], "run_times": ["a search for a fragment's layers with the learned potential PET-MAD (180 atoms): 4,801 s on 16 vCPUs (Intel Xeon).", "anneals by molecular dynamics, and relaxations with a learned potential, and not DFT (150 atoms): 109 s on one shared H100.", "relaxations with a learned potential, and not DFT (150 atoms): 3 s on one shared H100.", "rev-vdW-DF2 relaxation of a slab in our DFT code, 4 runs (150 atoms): 424 to 1,070 s each on 16 vCPUs (Intel Xeon).", "rev-vdW-DF2 single point on a slab in our DFT code, with a search for lower electronic states, 3 runs (150 atoms): 98 to 1,345 s each on 16 vCPUs (AMD EPYC).", "a search for a fragment's poses with the learned potential PET-MAD (123 atoms): 1,322 s on 16 vCPUs (AMD EPYC).", "a search for a step's saddles with the learned potential PET-MAD, 2 runs (123 to 173 atoms): 2,939 to 7,081 s each on 16 vCPUs (AMD EPYC, Intel Xeon).", "a search for a fragment's poses among spectators with the learned potential PET-MAD (173 atoms): 988 s on 16 vCPUs (AMD EPYC).", "rev-vdW-DF2 search for a saddle and its ends in our DFT code, with the learned potential PET-MAD choosing the steps (173 atoms): 12,047 s on 16 vCPUs (AMD EPYC).", "r²SCAN+rVV10 single point on a slab in our DFT code, with a search for lower electronic states (150 atoms): 1,213 s on 16 vCPUs (Intel Xeon).", "optB88-vdW single point on a slab in our DFT code, with a search for lower electronic states (150 atoms): 156 s on 16 vCPUs (AMD EPYC).", "RPBE single point on a slab in our DFT code, with a search for lower electronic states (150 atoms): 133 s on 16 vCPUs (Intel Xeon).", "rev-vdW-DF2 relaxation of a held top in our DFT code, with the learned potential PET-MAD choosing the steps (173 atoms): 840 s on 16 vCPUs (Intel Xeon).", "rev-vdW-DF2 single point on a slab in our DFT code, with a search for lower electronic states (173 atoms): 1,472 s on 32 vCPUs (Intel Xeon).", "r²SCAN+rVV10 single point on a slab in our DFT code, with a search for lower electronic states (173 atoms): 1,506 s on 32 vCPUs (AMD EPYC).", "optB88-vdW single point on a slab in our DFT code, with a search for lower electronic states (173 atoms): 1,129 s on 32 vCPUs (Intel Xeon).", "RPBE single point on a slab in our DFT code, with a search for lower electronic states (173 atoms): 935 s on 32 vCPUs (Intel Xeon).", "rev-vdW-DF2 force constants of an adsorbate by finite differences in our DFT code, 4 runs (173 atoms): 2,995 to 4,857 s each on 16 vCPUs (AMD EPYC, Intel Xeon)."]}